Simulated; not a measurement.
{"formula": "C6H12O14P2Zn", "space_group": "P-1", "property": "Seebeck coefficient against doping and temperature", "of": {"carriers": "holes"}, "method": {"name": "Boltzmann equation at a constant relaxation time, on HSE06's bands with spin–orbit coupling, as our own script fitted them to its levels and r²SCAN's", "program": "The DFT code and BoltzTraP2 26.3.1", "known_error": "In our only tests with gaps over 1 eV in r²SCAN, on three oxides and TiCoSb, whose gaps reach 2.2 eV, it fell short of all 14 measured coefficients, typically by a third. Our checks add no k-points between the lines that a note describes, so a value can occasionally be off by several times what they show, above all where many bands cross near an edge, as in a supercell."}, "notes": ["Each mass is that of one parabolic band with as many holes and the same conductivity or Seebeck coefficient.", "The values without an axis are for grains of all orientations side by side. In so low a symmetry the axes are the conductivity's principal ones, which are found anew at each doping and temperature.", "While one sign of carrier conducts, the coefficient depends on how the relaxation time changes with energy, and not on its length. The second set of values has scattering in proportion to the density of states, which in doped crystals missed measurements by more, nearly always falling short, and sometimes had the wrong sign.", "The highest power factor is sought among the dopings of 10¹⁷ to 10²¹ per cm³ that give the coefficient the carriers' own sign, and leave the Fermi level within 0.5 eV of the gap.", "Doping only moves the Fermi level in the static crystal's bands, which is crude at 10²¹ per cm³. Phonon drag and polarons are left out, and whether the crystal can be so doped or so heated isn't calculated.", "The remaining notes are on the crystal's structure and ground state.", "The gap in r²SCAN+rVV10 is typically 20 to 30% too narrow, by our tests."], "caution": "Some of these results are doubtful; see the notes after them.", "values": {"net_doping_per_cm3": [1e+18, 1e+19, 1e+20, 1e+21], "seebeck_coefficient_microvolt_per_K": {"300 K": [721, 523, 325, 139], "600 K": [779, 580, 382, 183], "900 K": [796, 598, 399, 197]}, "seebeck_coefficient_with_scattering_by_density_of_states_microvolt_per_K": {"300 K": [681, 483, 285, 95], "600 K": [750, 551, 353, 158], "900 K": [779, 581, 382, 182]}, "seebeck_coefficient_by_axis_microvolt_per_K": {"best conducting": {"300 K": [718, 520, 322, 136], "600 K": [775, 577, 379, 180], "900 K": [794, 595, 396, 194]}, "second": {"300 K": [729, 531, 333, 145], "600 K": [785, 586, 388, 189], "900 K": [801, 602, 404, 201]}, "third": {"300 K": [691, 493, 297, 118], "600 K": [761, 562, 364, 168], "900 K": [787, 588, 390, 190]}}, "conductivity_over_relaxation_time_1e18_per_ohm_m_s": {"300 K": [0.0029, 0.029, 0.29, 2.5], "600 K": [0.002, 0.02, 0.2, 1.8], "900 K": [0.0015, 0.015, 0.14, 1.3]}, "conductivity_over_relaxation_time_by_axis_1e18_per_ohm_m_s": {"best conducting": {"300 K": [0.0048, 0.048, 0.47, 4.1], "600 K": [0.0032, 0.032, 0.32, 2.9], "900 K": [0.0023, 0.023, 0.23, 2.1]}, "second": {"300 K": [0.0034, 0.034, 0.34, 3.1], "600 K": [0.0025, 0.025, 0.25, 2.3], "900 K": [0.0019, 0.019, 0.19, 1.7]}, "third": {"300 K": [0.00049, 0.0048, 0.047, 0.35], "600 K": [0.00027, 0.0027, 0.027, 0.23], "900 K": [0.00019, 0.0019, 0.019, 0.17]}}, "fermi_level_below_the_valence_band_top_eV": {"300 K": [-0.16, -0.1, -0.04, 0.03], "600 K": [-0.38, -0.26, -0.14, -0.01], "900 K": [-0.61, -0.43, -0.25, -0.06]}, "conductivity_mass_in_electron_masses": {"300 K": [9.7, 9.7, 9.9, 11], "600 K": [14, 14, 14, 16], "900 K": [19, 19, 19, 21]}, "seebeck_mass_in_electron_masses": {"300 K": [5.8, 5.8, 5.8, 5.5], "600 K": [4.6, 4.5, 4.5, 4.1], "900 K": [3.5, 3.5, 3.4, 3.1]}, "highest_power_factor_over_relaxation_time_1e10_W_per_m_K2_s": {"300 K": 5.0, "600 K": 6.0, "900 K": 5.2}, "doping_at_that_power_factor_per_cm3": {"300 K": 7e+20, "600 K": 9e+20, "900 K": 1e+21}, "seebeck_coefficient_at_that_power_factor_microvolt_per_K": {"300 K": 171, "600 K": 193, "900 K": 200}, "gap_of_these_bands_eV": 4.74}, "structure": {"cell": {"a": 5.066, "b": 5.31, "c": 11.747, "alpha": 86.73, "beta": 88.59, "gamma": 86.29}, "sites": [["Zn", "1a", 0, 0, 0], ["H", "2i", 0.0571, 0.9942, 0.3998], ["H", "2i", 0.2112, 0.1564, 0.7982], ["H", "2i", 0.2983, 0.0616, 0.2826], ["H", "2i", 0.3796, 0.7568, 0.8346], ["H", "2i", 0.4385, 0.1254, 0.8879], ["H", "2i", 0.4499, 0.3049, 0.5545], ["C", "2i", -0.0174, 0.6423, 0.6751], ["C", "2i", 0.1328, 0.1252, 0.3355], ["C", "2i", 0.2102, 0.5696, 0.5992], ["P", "2i", 0.2674, 0.4942, 0.1348], ["O", "2i", 0.0861, 0.5485, 0.2485], ["O", "2i", 0.1603, 0.2888, 0.0732], ["O", "2i", 0.2801, 0.7552, 0.078], ["O", "2i", 0.281, 0.045, 0.8605], ["O", "2i", 0.2964, 0.3313, 0.6101], ["O", "2i", 0.3036, 0.7259, 0.5309], ["O", "2i", 0.4504, 0.5826, 0.8177]], "relaxed_in": "r²SCAN+rVV10", "starting_structure": "a measured one from the Crystallography Open Database"}, "ground_state": {"method": "r²SCAN+rVV10", "program": "dft", "energy_above_hull_meV_per_atom": 133, "magnetic_order": "none"}, "notes_on_the_results": {"notes": ["The holes are so heavy that they may hop rather than move in bands, which the calculation assumes.", "The bands are r²SCAN's, corrected by a fit to HSE06's own levels at 37 k-points. Near the edges the fit misses a point that is left out of it by about 1 meV, on average.", "The bands have a gap of 4.74 eV, against a gap of 3.74 eV in r²SCAN with spin–orbit coupling.", "Within 0.3 eV of their top, the valence bands have maxima at the zone-boundary point k = (0.5, 0.5, 0.5) (one valley) and at the zone-boundary point k = (0.5, 0.5, 0) (one valley, 0.05 eV lower). Here k is in the reciprocal axes of the conventional cell. Valleys with a barrier of under 15 meV between them count as one. Where two bands cross, the interpolation can make the crossing look like a valley.", "The sums count the calculated bands' states within 1.2 eV of the band edges, with BoltzTraP2's limit on the Fermi function's argument (fd._FD_XMAX) set to 60. For the second set, our script finds the mean squared velocity at each energy in bins of 0.005 meV, on up to eight randomly shifted k-meshes.", "BoltzTraP2 interpolated the bands from 916 k-points that symmetry leaves distinct, and misses further points near the edges by about 1 meV. The crystal's lattice planes lie up to 11.7 Å apart, so each k-point near a band edge was put on a line of 16 across the zone, at right angles to those planes. As a check, the sums were repeated with lines of half as many, and with a Fourier series that is smoother from one line to the next, each time with other random shifts. That changes the given tables of Seebeck coefficients and conductivities by 1% or less, with a coefficient's size taken as at least 86 μV/K and at most 500.", "The remaining notes are on the crystal's structure and ground state.", "Its volume ends 6% smaller than in the measured structure from which it began. The calculation leaves out thermal and zero-point expansion."]}, "run_times": {"this_property": ["r²SCAN single point, 2 runs (35 atoms): 8 s (32 k-points) and 17 s (128 k-points) on 16 vCPUs (AMD EPYC).", "r²SCAN single point with band energies, 3 runs (35 atoms, 32 k-points): from 11 s (bands at 38 k-points) to 27 s (bands at 134 k-points) on 16 vCPUs (AMD EPYC), summing to 50 s.", "r²SCAN+SOC single point with band energies, 5 runs (35 atoms, 32 k-points): from 30 s (bands at 7 k-points) to 83 s (bands at 68 k-points) on 16 vCPUs (Intel Xeon), summing to 4.5 min.", "Gaussian-process model of a hybrid's correction to the bands, 3 runs: 1 to 2 s each on 4 vCPUs (Intel Xeon), summing to 4 s.", "HSE06+SOC single point with band energies, 2 runs (35 atoms, 12 k-points, light settings): 3.7 min (bands at 12 k-points) and 3.8 min (bands at 18 k-points) on 16 vCPUs (Intel Xeon).", "r²SCAN+SOC single point with band energies, 7 runs (35 atoms, 32 k-points): from 66 s (bands at 108 k-points) to 6.8 min (bands at 107 k-points) on 16 vCPUs (Intel Xeon), summing to 20 min.", "BoltzTraP2, band interpolation and Boltzmann transport, 3 runs (35 atoms, 7 bands): from 14 s (460 irreducible k-points) to 33 s (916 irreducible k-points) on 4 vCPUs (Intel Xeon), summing to 79 s.", "BoltzTraP2, band interpolation and search for valleys (35 atoms, 7 bands, 170 irreducible k-points): 2 s on 4 vCPUs (Intel Xeon).", "Together these used 9.0 vCPU-hours."]}}